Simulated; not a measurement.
{"formula": "AcSbO2Se", "space_group": "Cmcm", "property": "spin–orbit splittings at the band edges", "method": {"name": "r²SCAN with spin–orbit coupling", "program": "dft", "known_error": "In our tests on 11 semiconductors with no atom heavier than tellurium, r²SCAN's split-off energies were typically 5% under the measured ones (in Carrier and Wei, arXiv:cond-mat/0403409), while its gaps are usually too narrow, and its spin splittings have had only one test against measurement (Sakano et al., arXiv:1205.3005)."}, "notes": ["The bands, and so the gap, were made self-consistent with spin–orbit coupling, with no atom moved.", "The crystal has an inversion, which with time reversal keeps every level twofold, so no band's spins are split.", "Coordinates of k are in the reciprocal axes of the conventional cell.", "The remaining notes are on the crystal's structure and ground state.", "The gap in r²SCAN is typically 20 to 30% too narrow, by our tests."], "structure": {"cell": {"a": 5.698, "b": 12.5, "c": 5.562}, "sites": [["Ac", "4c", 0, 0.129, 0.25], ["Sb", "4c", 0, 0.4232, 0.25], ["O", "8e", 0.2735, 0, 0], ["Se", "4c", 0, 0.7532, 0.25]], "relaxed_in": "r²SCAN", "starting_structure": "a calculated one from the Alexandria database"}, "values": {"r²SCAN_gap_without_the_coupling_eV": 2.65, "r²SCAN_gap_with_the_coupling_eV": 2.57, "valence_top_at": "near k = (0.24, 0.01, 0.12)", "conduction_bottom_at": "zone-boundary point k = (0, 1, 0)", "valence_spin_splitting_meV": 0, "valence_spin_splitting_coefficient_α_eV_Å": 0, "conduction_spin_splitting_meV": 0, "conduction_spin_splitting_coefficient_α_eV_Å": 0}, "ground_state": {"method": "r²SCAN", "program": "dft", "energy_above_hull_meV_per_atom": 0, "magnetic_order": "none"}, "notes_on_the_results": {"notes": ["Without the coupling, neither edge is a threefold level that lies clear of the other bands, so no split-off energy is given."]}, "run_times": {"this_property": ["r²SCAN+SOC single point with band energies (10 atoms, 48 k-points, with a search for the band edges over many further k-points): 4.2 min on 16 vCPUs (Intel Xeon)."]}}